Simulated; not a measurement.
{"formula": "LaAg6F12", "space_group": "R-3", "property": "refractive index and optical absorption", "method": {"name": "r²SCAN by independent particles, moved to HSE06's gap, without excitons, local fields, phonons or spin–orbit coupling", "program": "dft", "known_error": "Our tests don't cover a spectrum that fails its checks."}, "notes": ["Optical spectrum by independent particles, in the DFT code with r²SCAN, without excitons, local fields, phonons or spin–orbit coupling. Every transition is moved up by 0.25 eV, which makes the least direct gap 0.40 eV, as in HSE06. That is also its band gap.", "Coordinates of k are in the reciprocal axes of the conventional cell.", "The remaining notes are on the crystal's structure and ground state.", "r²SCAN can choose the wrong magnetic order, or give one to a crystal that really has none."], "caution": "Some of these results are doubtful; see the notes after them.", "values": {"refractive_index_at_589_nm": null, "onset_of_direct_absorption_at_1_per_μm_eV": null}, "structure": {"cell": {"a": 10.339, "c": 9.754}, "sites": [["Ag", "18f", 0.0207, 0.2468, 0.6413], ["La", "3a", 0, 0, 0], ["F", "18f", 0.002, 0.2083, 0.3819], ["F", "18f", -0.0008, 0.8123, 0.1311]], "relaxed_in": "r²SCAN", "starting_structure": "a calculated one from the Alexandria database"}, "ground_state": {"method": "r²SCAN", "program": "dft", "energy_above_hull_meV_per_atom": 79, "magnetic_order": "ferromagnetic"}, "notes_on_the_results": {"notes": ["The unshifted direct gap is under 0.15 eV. The dipoles grow as one over that gap, and a shift doesn't shrink them, so the absorption near the edge can be far too high. So none of the figures in these notes is given as a value.", "The transition across r²SCAN's least direct gap, at the zone-boundary point k = (0.5, 0.5, 0), is weak: its Kane energy 2|p|²/m is 0.08 eV, as a mean over polarisations (0.11 across c and 0.01 along c). No transition at that point up to 3.0 eV higher has a mean Kane energy of 1 eV. But absorption is strong just above that gap, from transitions at other k-points, so this one doesn't describe the edge, which is given no Kane energy.", "Averaged over polarisations, absorption reaches 1 per μm (10⁴ cm⁻¹) at 0.40 eV, which is at the band gap of 0.40 eV, and 10 per μm at 0.42 eV. At 589 nm (2.10 eV) it is 9.8 per μm.", "The polarisations' onsets lie close together: their spread, from where one reaches 1 per μm to where all do, is 0.01 eV.", "Up to 7 eV, the mean ε₂, smoothed by 0.1 eV, has peaks of 30 at 0.6 eV, 2.1 at 1.4 eV and 1.2 at 4.0 eV.", "With the ions held, the mean permittivity is 17.10 in the static limit, for a long-wave index of 4.13 and a birefringence of 2.774. At 589 nm the mean refractive index is 1.05 (0.84 across c and 1.47 along c), with a birefringence of 0.632. That photon's energy lies above the direct gap, so the index there is the real part of a complex one, and can change fast with the wavelength. The mean index doesn't rise from 656 nm to 486, where it is 1.21 and 1.20, so it has no Abbe number.", "Sunlight (AM1.5G) offers 67.0 mA/cm² above the band gap of 0.40 eV, of which a film 500 nm thick on a mirror, with no reflection at its front, absorbs 63.4. With only the radiative loss of a perfect absorber with that gap, the film's efficiency would be 9.0%.", "The shift exceeds the gap that it corrects, so the strength of the absorption near the edge is uncertain. In a magnet one shift for all transitions is crude, and those within an ion's own shell, which colour many such crystals, are missing. r²SCAN misplaces the f levels of La, so the transitions from or to them are unreliable.", "The remaining notes are on the crystal's structure and ground state.", "Without a U, the gap in r²SCAN of a compound with moments on an open d shell can be several times too narrow."]}, "run_times": {"this_property": ["HSE06 single point with band energies, 3 runs (19 atoms, 3×3×3 k-mesh, spin-polarised): from 71 s (bands at 9 k-points) to 98 s (bands at 3 k-points) on 16 vCPUs (Intel Xeon), summing to 4.0 min.", "PBEsol+U single point, 2 runs (19 atoms, 3×3×3 k-mesh, spin-polarised): 10 to 11 s each on 4 vCPUs (Intel Xeon).", "PBEsol+U search for the lowest filling of the orbitals (19 atoms, 3×3×3 k-mesh, spin-polarised, light settings): 64 s on 4 vCPUs (Intel Xeon).", "r²SCAN single point with independent-particle optics (19 atoms, 162 k-points, 181 bands, k·p interpolation between the k-points, spin-polarised): 72 s on 16 vCPUs (Intel Xeon).", "r²SCAN single point with independent-particle optics (19 atoms, 162 k-points, 1 k-point for the optics, 35 empty bands, spin-polarised): 97 s on 16 vCPUs (Intel Xeon).", "Together these used 1.9 vCPU-hours."]}}